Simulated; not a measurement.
{"formula": "Pb4IF7", "space_group": "Cmcm", "property": "lattice thermal conductivity", "of": {"temperature_K": 300}, "method": {"name": "harmonic phonons by finite displacements in r²SCAN", "program": "Our DFT code for the forces and phonopy 4.13 for the interpolation, with our own scripts for the force constants and sums", "known_error": "In our tests of r²SCAN, 11 of 136 crystals with a measured structure had an imaginary mode, and in 7 crystals whose lowest mode was at 20i to 73i cm⁻¹, VASP's lay within 9 cm⁻¹ of it."}, "notes": ["The vibrations are calculated without spin–orbit coupling, which can shift them with such heavy atoms.", "The remaining notes are on the crystal's structure and ground state.", "Without spin–orbit coupling, the gap in r²SCAN of a halide of Tl or Pb is typically about 10% too narrow.", "With spin–orbit coupling a gap in r²SCAN is usually too narrow, so it needn't be nearer the real one than the gap without."], "caution": "Some of these results are doubtful; see the notes after them.", "structure": {"cell": {"a": 6.093, "b": 24.964, "c": 6.018}, "sites": [["Pb", "4c", 0, 0.0465, 0.25], ["Pb", "4c", 0, 0.4414, 0.25], ["Pb", "4c", 0, 0.6737, 0.25], ["Pb", "4c", 0, 0.848, 0.25], ["I", "4c", 0, 0.2502, 0.25], ["F", "4c", 0, 0.9387, 0.25], ["F", "8e", 0.2744, 0, 0], ["F", "16h", 0.2327, 0.3795, 0.5197]], "relaxed_in": "r²SCAN", "starting_structure": "a calculated one from the Materials Project"}, "values": {"conductivity_W_per_m_K": null}, "ground_state": {"method": "r²SCAN", "program": "our DFT code", "energy_above_hull_meV_per_atom": 2, "magnetic_order": "none"}, "notes_on_the_results": {"notes": ["No conductivity was calculated, since the Boltzmann equation needs every phonon to be real.", "There are imaginary modes at 3 of the 6 wavevectors that were calculated. The lowest calculated mode is 35i cm⁻¹ at Γ. It has 79% of its kinetic energy on Pb and 17% on F, and moves the atoms mostly along c. F moves furthest. So the crystal would distort at 0 K, unless zero-point motion prevents it. Heat can make such a structure stable, which harmonic phonons can't show."]}, "run_times": {"this_property": ["Our DFT code, r²SCAN single point (24 atoms, 72 k-points): 43 s on 4 vCPUs (AMD EPYC).", "Our DFT code, r²SCAN single point, 94 runs: from 20 s (24 atoms, 72 k-points) to 86 s (48 atoms, 36 k-points) on 16 vCPUs, summing to 73 min.", "Our DFT code, r²SCAN DFPT permittivity and Born charges with their ground state (24 atoms, 20 k-points, further k-points of its own for the field's response): 36 s on 16 vCPUs (AMD EPYC).", "phonopy, phonon spectrum and thermal properties from given force constants (24 atoms): 6 s on 4 vCPUs (AMD EPYC).", "phonopy, phonon density of states from given force constants (24 atoms): 3 s on 4 vCPUs (AMD EPYC).", "Together these used 20 vCPU-hours."]}}